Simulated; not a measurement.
{"formula": "KYbP2O7", "space_group": "P2_1/c", "property": "magnetic ground state among collinear orders", "method": {"name": "r²SCAN", "program": "dft", "known_error": "On compounds of Ce, Yb and the actinides in our tests, it told rightly whether a magnet has a net moment or is an antiferromagnet in 29 of 41, and gave moments to 30 of 43 that have no magnetic order. Its competing phases and elements may have used any of our builds. Put on one zero, their energies agreed within 0.13 meV per atom in nine of ten, but about one magnetic run in fifty ended in another state."}, "notes": ["The moments are spins alone, and a site's is that within a sphere whose radius is about 0.4 of its atom's shortest bond.", "The values with spin–orbit coupling rest on a further run, with no atom moved and the spins started along c. All the others leave it out.", "r²SCAN binds trivalent Yb too weakly, by about 0.6 eV for each Yb atom beyond its usual error, and divalent YbCl₂ by 0.4, in our tests against measurement. It also puts Yb's filled 4f levels too high, which narrows the gap of a compound of divalent Yb or closes it.", "Beside the open 4f shell of trivalent Ce, Eu or Yb, the gap in r²SCAN usually opens at the 4f levels, and was 4 to 8 times too narrow in our tests on five oxides.", "With spin–orbit coupling a gap in r²SCAN is usually too narrow, so it needn't be nearer the real one than the gap without."], "caution": "Some of these results are doubtful; see the notes after them.", "structure": {"cell": {"a": 7.543, "b": 10.844, "c": 8.601, "beta": 107.43}, "sites": [["K", "4e", 0.1715, 0.1792, 0.0686], ["Yb", "4e", 0.2323, 0.5951, 0.2532], ["P", "4e", 0.131, 0.6028, 0.8139], ["P", "4e", 0.4461, 0.6437, 0.6939], ["O", "4e", 0.0124, -0.0017, 0.2099], ["O", "4e", 0.0717, 0.7298, 0.74], ["O", "4e", 0.1344, 0.5962, 0.9893], ["O", "4e", 0.3337, 0.6132, 0.5207], ["O", "4e", 0.3404, 0.5775, 0.8104], ["O", "4e", 0.3612, 0.087, 0.7572], ["O", "4e", 0.4581, 0.7197, 0.2358]], "relaxed_in": "r²SCAN", "starting_structure": "a measured one from the Crystallography Open Database"}, "values": {"magnetic_order": "ferromagnetic", "kind_of_order_is_decided_in_this_method": false, "net_moment_μB_per_formula_unit": 1.0, "magnetisation_T": 0.069, "site_moments_μB": {"Yb": 0.95}, "with_spin_orbit": {"sizes_of_spin_moments_μB": {"Yb": 0.87}, "net_spin_moment_μB_per_formula_unit": 0.92}, "without_it_on_the_same_k_points": {"sizes_of_spin_moments_μB": {"Yb": 0.95}, "net_spin_moment_μB_per_formula_unit": 1.0}}, "ground_state": {"method": "r²SCAN", "program": "dft", "energy_above_hull_meV_per_atom": 0}, "notes_on_the_results": {"notes": ["The lowest orders that were compared lie within 1 meV per magnetic atom of each other, so in this method the crystal would order only below about 10 K, if at all, unless other pairs of spins couple more strongly.", "The magnetic order is undecided, since the lowest states are too close to rank with confidence. One of them has opposed spins and no net moment, and the values are for another.", "This is the lowest state found from 14 collinear starts. The gap depends on the order: in r²SCAN and on the same k-points, another state, with opposed spins and no net moment, has a gap that is 0.07 eV wider.", "The ground state's band edges weren't searched for again with spin–orbit coupling, so its gap with that may be too wide."]}}